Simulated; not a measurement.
{"formula": "Ra2AmIrO6", "space_group": "Fm-3m", "property": "orbital make-up of the electronic states", "method": {"name": "r²SCAN, with Löwdin's projections of the states", "program": "our DFT code", "known_error": "In our tests on 61 crystals, our DFT code and VASP agreed within 0.05 eV on a centre and 1 point on a share nine times in ten, but another choice of orbitals often changes a share by 10 to 60% of itself, and typically moves a centre by 0.1 eV, or by 0.3 for an early metal's d and 0.7 for a metal's p."}, "notes": ["Our DFT code projects the states on free atoms' orbitals, made orthogonal by Löwdin's method, and our own script averages over energy, so counts and shares are approximate.", "A shell's centre is the mean energy of the middle 80% of its filled states, over all its element's atoms, and its marks are the means around their 10% and 90% points. Its count includes its share of the bonds, so a formally empty shell has one too.", "What a shell has below the lowest energy that is counted, as in the 2s bands of N, O and F, is left out, so its count can be short.", "Energies are from the Fermi level, and states are counted down to −12 eV. A shell may have gaps between its marks, so its centre is a mean and needn't be a level. Weight in a distant band can pull a mark far out, and the centre too.", "In reality the 5f states of Am are much changed by spin–orbit coupling and by correlation, which are left out, so their figures are only a rough guide.", "Densities of states are of both spins, and are converged to about 5%, except beside narrow peaks and in dips. Those at the Fermi level are averaged over about 0.1 eV, so beside a steep edge they take in its tail.", "The rest of the states lies in shells that aren't named, such as most elements' outer s, or in no orbital, as between the atoms. Most metals' empty p shells aren't projected on, so their neighbours' counts and shares take in part of that weight.", "The empty d shell of Ra is projected on for the shares, and not for the counts.", "The d shells of Ra and Am are wide enough to take in part of the neighbours' states, so their weight in the filled states and at the Fermi level can be too high.", "These states are calculated without spin–orbit coupling, which would split Ir 5d.", "The remaining notes are on the crystal's structure and ground state.", "Nearly all the compounds of Am and Ra from which the hull is built are copies of like elements' compounds, so a missing competing phase is likelier than usual.", "A partly filled 5f shell has several states in r²SCAN, and a calculation can end in one that is up to 0.1 eV per atom above the lowest, with another gap and another ranking of the magnetic orders. In our tests against measurement, r²SCAN bound trivalent americium too weakly, by about 0.8 eV for each Am atom, and tetravalent by 0.4. So it can make americium divalent where it really isn't.", "The ground state's moments on americium are the spins alone, without the orbital moments that spin–orbit coupling brings. In trivalent americium, the usual kind, the orbital moment cancels the spin, so americium may really have no moment.", "r²SCAN puts the filled 5f levels of americium too high and the empty ones too low, which can close a gap, and then makes its magnetic order unreliable.", "Without a U, r²SCAN can turn an insulating oxide or halide with moments into a metal.", "The magnetic orders were compared without spin–orbit coupling, which is strong on Ir, and can change which is lowest.", "r²SCAN can give a metal moments that are too large, or that the real one lacks, and can choose the wrong order."], "structure": {"cell": {"a": 8.501}, "sites": [["Ra", "8c", 0.25, 0.25, 0.25], ["Am", "4a", 0, 0, 0], ["Ir", "4b", 0.5, 0.5, 0.5], ["O", "24e", 0.2651, 0, 0]], "relaxed_in": "r²SCAN", "starting_structure": "a guess, made by putting other elements into another crystal's structure, with its cell estimated from like compounds, by learned potentials and a fit to DFT's volumes"}, "values": {"filled_shells": {"Am 6d": {"electrons_per_atom": 1.6, "centre_eV": -4.71, "lower_mark_eV": -10.1, "upper_mark_eV": -1.7}, "Am 5f": {"electrons_per_atom": 6.2, "centre_eV": -1.05, "lower_mark_eV": -3.5, "upper_mark_eV": -0.2}, "Ir 5d": {"electrons_per_atom": 6.5, "centre_eV": -4.17, "lower_mark_eV": -6.7, "upper_mark_eV": -0.7}, "O 2p": {"electrons_per_atom": 5.0, "centre_eV": -3.82, "lower_mark_eV": -6.3, "upper_mark_eV": -1.9}}, "states_at_the_fermi_level_per_eV_per_atom": 0.22, "mean_states_per_eV_per_atom_in_ranges_from_the_fermi_level": {"−1.5 to 0 eV": 0.66, "−0.3 to 0 eV": 0.52, "0 to 0.3 eV": 0.43, "0 to 1.5 eV": 0.2}, "shares_at_the_fermi_level_percent": {"Am 5f": 51, "O 2p": 25, "Ir 5d": 19, "Am 6d": 2, "Ra 6d": 1, "the rest": 3}, "states_at_the_fermi_level_per_eV_per_atom_of_its_element": {"Ra 6d": 0.009, "Am 6d": 0.037, "Am 5f": 1.13, "Ir 5d": 0.42, "O 2p": 0.094}}, "ground_state": {"method": "r²SCAN", "program": "our DFT code", "energy_above_hull_meV_per_atom": 3, "magnetic_order": "ferrimagnetic"}, "notes_on_the_results": {"notes": ["Within 1.5 eV of the Fermi level the density of states, per eV and atom and averaged over about 0.1 eV, is highest (1.42) at −0.95 eV. It stays above half of that from −1.18 to −0.58 eV. Within 1.5 eV of the Fermi level it is lowest (0.000) at the upper end of that range."]}, "run_times": {"this_property": ["Our DFT code, r²SCAN single point with density of states, 2 runs (10 atoms, 7×7×7 k-mesh, 14×14×14 k-mesh for the density of states, spin-polarised): 27 to 33 s each on 16 vCPUs (Intel Xeon).", "Of these, the runs added for the analysis of the shells (methods run: r²SCAN) used 7.2 vCPU-minutes.", "Of these, the runs added for the analysis of the Fermi level (methods run: r²SCAN) used 8.8 vCPU-minutes.", "A calculation may also rest on runs that weren't added for it."]}}